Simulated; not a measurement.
{"formula": "Co2RhPt", "space_group": "P4/mmm", "property": "surface energy and work function", "of": {"face": "(0 0 1)", "terminations": ["RhPt, with 2 Co at 1.83 Å beneath it as cut", "2 Co, with RhPt at 1.83 Å beneath it as cut"]}, "method": {"name": "r²SCAN on a slab", "program": "dft", "known_error": "In our r²SCAN tests on four faces of Fe and Ni, work functions were 0.25 to 1.0 eV too low, and Fe's mean surface energy matched measurement; other magnets' are untested."}, "notes": ["The slab was started in the crystal's magnetic order, and no other was tried at the face.", "The surface stress is rough: in our test on one face of a metal, it went from 0.8 to 1.9 N/m with the mesh and the thickness.", "The moments are sizes, for each element's outermost atoms, however deep those lie. Each is within a sphere whose radius is about 0.4 of its atom's shortest bond, so a change in that bond at the face changes the value by that alone.", "The cut breaks 28.0 Co–Pt (2.63 Å) and 28.0 Co–Rh (2.63 Å) bonds per nm², for the two new faces together.", "The slab's two sides differ, so its energy and stress are their means, and any pair of numbers is in the order of the terminations.", "The slab is bare and stoichiometric. A learned potential (PET-OMat) chose its cut and starting positions, from which r²SCAN relaxed it, with its middle held. A reconstruction may have been missed, and no other thickness was tried.", "The values leave out spin–orbit coupling.", "The remaining notes are on the crystal's structure and ground state.", "r²SCAN puts the magnetic metals Cr, Fe and Co too low in energy beside many of their compounds, so one that has been made can seem unstable, most of all where that element is among its competing phases.", "The magnetic orders were compared without spin–orbit coupling, which is strong on Rh, and can change which is lowest.", "r²SCAN can give a metal moments that are too large, or that the real one lacks, and can choose the wrong order."], "values": {"mean_surface_energy_J_per_m2": 2.3, "work_function_eV": [5.07, 4.32], "mean_tensile_surface_stress_averaged_over_directions_N_per_m": 1.5, "outer_atoms_move_out_from_slab_middle_A": [{"Rh": -0.1, "Pt": -0.03}, {"Co": -0.07}], "moment_within_spheres_of_topmost_atoms_μB": [{"Rh": 1.0, "Pt": 0.39, "Co": 2.26}, {"Rh": 0.88, "Pt": 0.43, "Co": 2.2}], "their_moment_within_spheres_in_the_crystal_μB": [{"Rh": 0.95, "Pt": 0.34, "Co": 2.22}, {"Rh": 0.95, "Pt": 0.34, "Co": 2.22}]}, "structure": {"cell": {"a": 3.779, "c": 3.654}, "sites": [["Co", "2e", 0, 0.5, 0.5], ["Rh", "1a", 0, 0, 0], ["Pt", "1c", 0.5, 0.5, 0]], "relaxed_in": "r²SCAN", "starting_structure": "a calculated one from the Alexandria database", "slab": {"atoms": 12, "thickness_A": 11.0, "surface_cell": {"a": 3.78, "b": 3.78, "gamma": 90.0}}}, "ground_state": {"method": "r²SCAN", "program": "dft", "energy_above_hull_meV_per_atom": 20, "magnetic_order": "ferromagnetic"}, "run_times": {"this_property": ["The learned potential PET-OMat, first guess at the structure, which DFT may not use (4 atoms): 10 s on 4 vCPUs (AMD EPYC).", "The learned potential PET-OMat, screening and relaxations of candidate slabs, 3 runs (at most 96 atoms): from 23 s (1 face) to 1.9 min (13 faces) on 16 vCPUs (AMD EPYC), summing to 2.7 min.", "r²SCAN relaxation in a fixed cell, 3 runs (spin-polarised, cell with vacuum): from 27 s (20 atoms, 49 k-points, 5 steps) to 47 s (12 atoms, 100 k-points, 7 steps) on 16 vCPUs (AMD EPYC), summing to 1.8 min.", "r²SCAN single point, 3 runs (spin-polarised, cell with vacuum): from 35 s to 74 s (both of those: 12 atoms, 225 k-points) on 16 vCPUs, summing to 2.5 min.", "r²SCAN single point, 3 runs (4 atoms, spin-polarised): from 51 s (4,050 k-points) to 1.9 min (3,751 k-points) on 4 vCPUs (Intel Xeon), summing to 4.1 min.", "Together these used 2.1 vCPU-hours.", "These runs were for 3 cuts of its faces together."]}}